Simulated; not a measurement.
{"formula": "Ru2Si3", "space_group": "Pbcn", "property": "point defect", "of": {"defect": "Si vacancy", "site": ["Si", "8d", 0.1792, 0.0631, 0.5869]}, "method": {"name": "DD-RSH-CAM supercell at one k-point, with the atoms relaxed from where r²SCAN left them after a search in PBEsol, and corrected for its size, with r²SCAN's changes of energy in a larger supercell of 160 atoms", "program": "VASP 6.6.1, with our DFT code for the band gap and the permittivities, and pydefect 0.10.1 for the correction", "known_error": "This sort of defect wasn't checked systematically, but donors' levels deeper than 0.1 eV were 0.4 eV from measured ones on average, and anion vacancies' 0.2 eV; those tests had no larger supercell and no relaxation in the hybrid."}, "notes": ["An element's sites are numbered in the order in which the structure lists them.", "The remaining notes are on the crystal's structure and ground state.", "In an intermetallic compound, boride, carbide or silicide of a transition metal, the gap in r²SCAN can be too wide as well as too narrow."], "caution": "Some of these results are doubtful; see the notes after them.", "values": {"host_band_gap_eV": 0.87}, "structure": {"cell": {"a": 11.084, "b": 8.946, "c": 5.536}, "sites": [["Ru", "4c", 0, 0.0399, 0.25], ["Ru", "4c", 0, 0.5761, 0.25], ["Ru", "8d", 0.2456, 0.1877, 0.2372], ["Si", "8d", 0.0739, 0.2062, 0.9428], ["Si", "8d", 0.1328, 0.3972, 0.3964], ["Si", "8d", 0.1792, 0.0631, 0.5869]], "relaxed_in": "r²SCAN", "starting_structure": "a calculated one from the Materials Project"}, "ground_state": {"method": "r²SCAN", "program": "our DFT code", "energy_above_hull_meV_per_atom": 0, "magnetic_order": "none"}, "notes_on_the_results": {"notes": ["Charges from +2 to −4 were calculated, in a supercell of 80 atoms whose images lie 10.5 Å apart. There, at one mean-value k-point, away from Γ, VASP relaxed 52 defect structures with PBEsol, and then, with r²SCAN, the best at each charge that the defect held. A relaxation stops, often at its first step in the second functional, once it is predicted to gain under 4 meV more in the first or 8 meV in the second, and that gain is counted. One that runs out of steps may have up to 50 meV left. The size correction (after Kumagai and Oba) uses a static permittivity of 45 to 81 by axis. Each of three sites of Si had its own search through the charges. The numbers here are for the site Si3, on which the defect costs least in r²SCAN, to within 0.1 eV, in mid-gap.", "VASP then relaxed the perfect cell and seven of the defect's structures in DD-RSH-CAM, on the same lattice. The perfect cell's atoms moved by up to 0.02 Å, which gained 0.07 eV, and the defect's structures were given the same moves beforehand. The valence-band top is the perfect cell's highest level, moved by r²SCAN's step from its k-point to the true top. The gap of 0.87 eV is DD-RSH-CAM's by our DFT code on r²SCAN's structure, less the 0.01 eV by which relaxing narrowed it at the cell's k-point. DD-RSH-CAM's share of exact exchange falls from 100% at short range to 5% at long range, which is the inverse of the crystal's electronic permittivity, and is half way between at 0.3 Å. Where a band edge is made of d levels whose shell isn't full, DD-RSH-CAM's gap can be far too wide: by 1 to 3 eV in the monoxides from MnO to NiO (Liu et al., 2020, J. Phys.: Condens. Matter 32, 015502). In our tests it is 0.7 eV too wide in TiO₂, whose shell is empty, and in LiCoO₂, whose cobalt has no moment, it is 6.5 eV where HSE06 gives 4.2.", "With r²SCAN, VASP also relaxed the states that are stable or nearly so in a larger supercell, of 160 atoms whose images lie 14.2 Å apart, and corrected them likewise. That changed their energies by −0.08 eV at +2, −0.05 eV at −2 and −0.12 eV at −4. DD-RSH-CAM wasn't run in that cell, and its energies at those charges are given the same changes.", "As the Fermi level rises through the gap, the defect's charge seems to go from 0 to −1, then −2, then −3, then −4. (0/−1) isn't settled: at a charge of 0, a further hole may well be held like the one before it, but this method can't show by how much. (−1/−2) isn't settled: at a charge of −1, a further hole may well be held like the one before it, but this method can't show by how much. (−2/−3) isn't settled: at a charge of −2, a further hole may well be held like the one before it, but this method can't show by how much. (−3/−4) isn't settled: at a charge of −3, its hole might trap itself in so polar a crystal, and no distortion that would trap it was calculated. It isn't known whether the defect can turn positive.", "Counting from the valence-band top, the study from r²SCAN's energies, in HSE06's gap of 1.1 eV, has (0/−1) not settled; (−1/−2) not settled; (−2/−3) not settled; (−3/−4) not settled. Not all of that study's levels are settled.", "At a charge of −4, its 5 nearest Ru (at first 2.35 to 2.74 Å away) move about 0.05 Å outwards, and its 4 nearest Si (at first 2.64 to 2.81 Å away) move by 0.1 to 0.4 Å inwards.", "At a charge of 0 it can rearrange, but the best such structure that was found misses being stable by 0.24 eV where it comes nearest: its 5 nearest Ru (at first 2.35 to 2.74 Å away) move about 0.05 Å outwards, and its 4 nearest Si (at first 2.64 to 2.81 Å away) move by up to 0.2 Å outwards and 0.2 Å inwards.", "The defect's own relaxation in DD-RSH-CAM gained 0.03 eV at +1, 0.02 eV at 0, 0.01 eV at −2 and 0.01 eV at −4.", "The levels on the other sites are only for information, and are from r²SCAN's energies in the first supercell, counted from HSE06's valence-band top. On Si1 it costs 0.13 eV more in mid-gap, and has (0/−1) not settled; (−1/−2) not settled; (−2/−4) unsettled at 0.48 eV. On Si2 it costs 0.33 eV more in mid-gap, and has (0/−1) not settled; (−1/−2) not settled; (−2/−4) unsettled at 0.65 eV. So a lower state on another site may have been missed.", "These further numbers aren't settled. States at a charge of +2, −1 and −3 aren't counted, since a carrier is held only weakly or loosely, and a distortion that wasn't calculated might trap it. If they are counted, then by DD-RSH-CAM's own states, at +2, +1, 0, −1, −2, −3 and −4, (0/−1) lies 0.20 eV inside the valence band, (−3/−4) lies 0.08 eV inside the valence band, the metastable (−1/−2) lies 0.01 eV above the valence-band top, the metastable (−2/−3) lies 0.08 eV above the valence-band top, the uncounted state at a charge of +2 misses being stable by 0.61 eV, the uncounted state at a charge of −3 misses being stable by 0.08 eV and the uncounted state at a charge of −1 misses being stable by 0.00 eV. The energy of so spread a hole depends on the cell. At its one k-point, the perfect crystal's highest filled level lies 0.44 eV below the valence-band top, and the hole gains up to 0.10 eV by exchange with itself.", "The study in r²SCAN has these doubts, which the hybrid hasn't tested. A separate search, for the crystal's doping limits, found this defect lower in the first supercell, with a formation energy at the valence-band top of 3.93 eV at a charge of +1, though perhaps on another site. So a stable charge or a level may be missing or wrong here.", "The remaining notes are on the crystal's structure and ground state.", "Learned potentials relaxed some other structures of this formula and put them higher, and DFT didn't calculate them, so one may still be lower."]}, "run_times": {"this_property": ["Our DFT code, r²SCAN DFPT permittivity and Born charges with their ground state (40 atoms, 90 k-points, further k-points of its own for the field's response): 7.2 min on 16 vCPUs (AMD EPYC).", "Our DFT code, RPA@r²SCAN dielectric matrix at one q-point with its ground state (40 atoms, 2 k-points, 2,290 empty bands, 100 eV screening cutoff): 2.4 min on 16 vCPUs (AMD EPYC).", "Our DFT code, DD-RSH-CAM single point (40 atoms, 45 k-points): 5.0 min on 32 vCPUs (AMD EPYC).", "Our DFT code, DD-RSH-CAM's screened stand-in single point with band energies (40 atoms, 45 k-points, bands at 4 k-points): 7.8 min on 32 vCPUs (AMD EPYC).", "Our DFT code, r²SCAN single point (40 atoms, 16 k-points): 28 s on 4 vCPUs (AMD EPYC).", "Our DFT code, HSE06 single point with band energies (40 atoms, 45 k-points, bands at 4 k-points): 5.8 min on 32 vCPUs (AMD EPYC).", "Our DFT code, r²SCAN single point with band energies (40 atoms, 32 k-points, bands at 4 k-points): 14 s on 16 vCPUs (AMD EPYC).", "Our DFT code, r²SCAN DFPT Γ-point phonons, permittivity and Born charges with their ground state (40 atoms, 90 k-points, further k-points of its own for the field's response): 9.1 min on 16 vCPUs (AMD EPYC).", "pydefect, finite-size charge corrections, 71 runs: 2 to 3 s each on 4 vCPUs, summing to 2.8 min.", "Its runs, timed or not, include those on the perfect crystal, and the semilocal search for the defect's structures."]}}